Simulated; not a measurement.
{"formula": "La3Pd4Zn2", "space_group": "C2/m", "property": "optical response and colour of a metal", "method": {"name": "r²SCAN", "program": "dft", "known_error": "In our tests on 21 metals, its reflectance near 633 nm missed the measured one by 4 percentage points in the median, but by 19 to 28 in copper, TiN and AuAl₂, and in an earlier test by 38 in VN."}, "notes": ["The spectrum is that of independent particles, without local fields or spin–orbit coupling. The free electrons' damping isn't calculated, but taken as 0.1 eV. The transitions between bands are smeared by 0.1 eV, and their lifetimes, which would smooth peaks and dips, are left out.", "A reflectance is a flat surface's at normal incidence, and the colour is that of its mirror reflection in daylight. They and ε are means over polarisations. The film is free-standing and has that mean ε, and the sunlight is AM1.5G. The sphere is far smaller than the wavelength, and a value for a range is a mean over photon energy. The dip is the lowest clear local minimum from 390 to 750 nm, and its place is only rough.", "r²SCAN misplaces the f levels of La, so the transitions from or to them are unreliable.", "The lowest plasmon is taken as the first energy at which ε₁ rises through zero with an ε₂ under 2, or under 5 if that zero is sharp. The strongest peak of energy loss can lie far higher. Over 8 eV ε₁ often grazes zero, so the plasmon can be many eV wide, and another zero could have counted. Its energy hasn't been tested against measurement."], "structure": {"cell": {"a": 11.415, "b": 4.324, "c": 8.818, "beta": 113.56}, "sites": [["La", "2a", 0, 0, 0], ["La", "4i", 0.3553, 0, 0.311], ["Pd", "4i", 0.0817, 0, 0.4121], ["Pd", "4i", 0.2911, 0, 0.9312], ["Zn", "4i", 0.3461, 0, 0.6759]], "relaxed_in": "r²SCAN", "starting_structure": "a calculated one from the Alexandria database"}, "values": {"unscreened_plasma_energy_of_free_electrons_eV": 3.4, "least_unscreened_plasma_energy_over_polarisations_eV": 2.93, "polarisation_of_plasmon_and_onset": "in the direction in which the crystal conducts best", "lowest_plasmon_eV": 11.06, "interband_onset_eV": null, "reflectance_percent": {"450 nm": 44, "550 nm": 44, "633 nm": 53, "650 nm": 55}, "permittivity_at_633_nm": {"ε1": -3.7, "ε2": 12}, "dip_in_reflectance": {"wavelength_nm": 500, "reflectance_percent": 41}, "interband_ε2": {"0.5 eV": 77, "0.75 eV": 49, "1 eV": 35, "1.25 eV": 26, "1.5 eV": 20, "2 eV": 11, "3 eV": 13, "5 eV": 6.0}, "plasmonic_quality_−ε1/ε2_at_633_nm": 0.31, "colour_CIELAB": {"L*": 73, "a*": 6, "b*": 2, "C*": 7}, "sunlight_absorbed_by_an_opaque_piece_percent": 42, "daylight_through_a_10_nm_film_percent": 38, "width_of_hyperbolic_range_eV": 0.0, "absorption_of_a_small_sphere_in_water_um2_per_um3": {"400 to 700 nm": 20, "700 to 1350 nm": 6.0}, "mean_interband_ε2_from_800_to_2500_nm": 38}, "ground_state": {"method": "r²SCAN", "program": "dft", "energy_above_hull_meV_per_atom": 11, "magnetic_order": "none"}, "notes_on_the_results": {"notes": ["The free electrons' plasma energy is 3.40 eV (3.8 along b, 3.4 at 27° from c and 2.9 at 51° from a). The plasmon is given for light polarised in the direction in which the crystal conducts best. That polarisation's ε₁ first rises through zero at 2.54 eV, but with an ε₂ of 11 that is too damped to count as a plasmon. The lowest zero that is sharp, or has little loss, is the plasmon at 11.06 eV.", "Up to 8 eV, the mean ε₂ of the transitions between bands has a local peak of 13 at 3.0 eV. For light polarised in the direction in which the crystal conducts best, the ε₂ of the transitions between bands is already over 1 at 0.3 eV, the lowest energy that is looked at, so no onset is given. A clear window, in which it stays under 1 just above the plasmon, is looked for only where the plasmon lies under 5 eV.", "At 633 nm, by axis, ε is −6.5 + 12i along b, −4.6 + 11i at 27° from c and −0.06 + 12i at 51° from a. Depending on the polarisation, the reflectance runs from 46 to 59%, a contrast of 13 points.", "The absorption of a small sphere of it in water has no strong, clear peak between 0.5 and 5 eV, but rises to 86 μm² per μm³ by 5 eV. The sphere's plasmon needs ε₁ near −3.5 and a small ε₂.", "From 1.97 eV to 2.53 eV, ε₁ is negative for one polarisation and positive for another, and that is the widest of several such stretches. But to count as hyperbolic it has to be larger in size than ε₂ in both, and no such range is 0.05 eV wide. Within that stretch it comes nearest at 2.23 eV, where ε is −2.3 + 11i along b and 2.5 + 12i at 51° from a."]}, "run_times": {"this_property": ["r²SCAN single point with independent-particle optics (9 atoms, 336 k-points, 179 bands, k·p interpolation between the k-points): 65 s on 16 vCPUs (AMD EPYC)."]}}